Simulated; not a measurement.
{"material": "amorphous Ga₁₇Se₅₅Te₂₈", "nominal_atomic_percent": {"Ga": 17.0, "Se": 55.0, "Te": 28.0}, "how_its_cells_were_made": "A learned potential (a NEP) cooled 6 melts of about 100 atoms (starting temperature 1200 K) at 0.7 K/ps, under 0.3 GPa, and another, PET-MAD, annealed them. VASP, in r²SCAN+rVV10 without spin, then relaxed each glass's atoms and volume at 0 K. The melts were cooled under a load, which was chosen to bring six trial glasses near their measured densities. So fast a quench leaves more disorder than a real glass has, and the composition may really crystallise or unmix.", "cell": "Number 1 of 6. One cell's values scatter about the glass's.", "atoms_in_the_cell": {"Ga": 16, "Se": 53, "Te": 27}, "structure": {"method": "A learned potential's quench, last relaxed in r²SCAN+rVV10 by our DFT code.", "cubic_cell_side_angstrom": 14.402, "positions_angstrom": {"Ga": [[0.56, 2.58, 2.42], [8.21, 2.8, 8.88], [0.64, 14.21, 9.9], [4.34, 9.55, 10.35], [0.68, 0.8, 13.44], [2.96, 3.51, 13.64], [12.31, 0.66, 12.11], [4.12, 12.61, 8.75], [13.86, 5.93, 8.88], [0.47, 3.26, 10.93], [1.14, 6.65, 12.58], [1.0, 10.67, 9.19], [13.69, 8.94, 6.55], [6.32, 11.95, 11.81], [2.3, 13.91, 1.77], [2.23, 7.42, 8.67]], "Se": [[4.91, 14.1, 6.95], [5.01, 10.48, 8.22], [4.97, 13.6, 10.7], [0.45, 7.59, 10.37], [10.84, 0.25, 13.95], [9.88, 13.63, 7.69], [1.64, 9.25, 7.22], [7.13, 2.23, 6.75], [5.74, 9.69, 12.24], [8.29, 5.84, 13.43], [0.07, 0.43, 1.34], [6.34, 4.17, 9.69], [12.99, 3.96, 9.68], [7.23, 12.3, 5.04], [6.52, 5.21, 3.06], [9.71, 11.41, 14.13], [13.61, 2.62, 12.92], [12.33, 7.26, 7.63], [4.32, 7.18, 9.71], [2.32, 4.73, 11.65], [2.77, 7.98, 13.79], [2.25, 10.39, 11.17], [12.05, 11.11, 14.33], [9.86, 5.91, 2.62], [3.97, 1.05, 1.08], [5.95, 7.31, 2.4], [13.26, 5.7, 1.0], [11.34, 0.93, 9.95], [8.59, 11.7, 10.7], [8.42, 0.98, 10.41], [2.06, 1.66, 10.17], [3.59, 6.64, 5.06], [12.87, 3.45, 3.26], [11.34, 7.11, 1.27], [11.87, 10.1, 3.8], [10.2, 3.93, 8.05], [14.18, 13.39, 12.05], [13.27, 6.29, 13.12], [1.98, 13.82, 4.17], [13.06, 0.09, 8.51], [1.5, 4.22, 0.99], [7.29, 8.55, 6.11], [12.63, 11.03, 7.05], [1.6, 5.21, 7.73], [3.08, 1.11, 13.17], [3.28, 9.29, 3.06], [13.02, 10.75, 9.37], [1.73, 12.81, 8.24], [5.14, 4.09, 0.03], [2.4, 11.93, 0.44], [6.48, 13.15, 13.96], [5.4, 0.97, 3.74], [13.7, 8.6, 4.12]], "Te": [[9.23, 9.88, 7.01], [8.81, 7.46, 9.68], [7.8, 12.0, 8.35], [13.1, 3.61, 5.82], [3.04, 7.01, 1.77], [9.65, 2.5, 13.88], [1.2, 5.41, 5.19], [8.87, 4.9, 6.13], [5.36, 11.6, 1.28], [0.25, 1.48, 6.63], [12.53, 12.01, 2.26], [1.2, 10.51, 2.32], [9.44, 5.27, 11.17], [10.59, 13.49, 5.27], [6.82, 6.52, 7.9], [2.2, 2.03, 4.45], [4.73, 12.92, 4.66], [7.32, 1.92, 12.49], [7.91, 11.55, 2.71], [4.98, 2.56, 8.11], [8.55, 8.74, 2.85], [8.67, 9.12, 0.05], [7.54, 0.8, 2.45], [5.19, 4.72, 5.37], [5.82, 6.13, 13.05], [9.64, 1.4, 4.15], [11.0, 6.47, 5.08]]}}, "density": {"method": "The volume that VASP's r²SCAN+rVV10 gave after the learned potential's quench.", "known_error": "It was about 4% under the measured density in 32 chalcogenide glasses and films.", "g_per_cm3": 4.86}, "thermal_conductivity": {"method": "Calculated by the harmonic theory of Allen and Feldman, in r²SCAN+rVV10 without spin, by our plane-wave PAW DFT code. That relaxed the cell's atoms again at its volume, to 0.003 eV/Å, and found its force constants by perturbation theory, at 420 eV and Γ. They were interpolated to 4×4×4 wavevectors, with the long-ranged forces of the Born charges. A mode's diffusivity sums its couplings to the others by the heat flux, and we gave that sum's delta function a Gaussian's standard deviation of 0.36 meV, which is four spacings of the lower half of the modes. The modes have Bose–Einstein statistics, and the structure is frozen at every temperature. Anharmonicity, the long free paths of sound waves, any electrons' heat and a film's interfaces are left out.", "known_error": "It usually reads low, and it failed its check on changes. For about 35 chalcogenide glasses and films at room temperature, it gave a median of about 0.75 of the measured value, and 0.6 to 1.15 for eight in ten. Most bulk selenides read about 0.7, as did Ge₂Sb₂Te₅, the best-measured film, while one laboratory's films and two Te-rich glasses mostly read high. It followed the changes among bulk Ge–Ga–Se glasses, but among like tellurides it did worse than assuming none. Other temperatures are unchecked, and many such glasses soften or crystallise below 600 K.", "at_300_k_w_per_m_k": 0.149, "along_x_y_and_z_at_300_k_w_per_m_k": [0.14, 0.147, 0.161], "by_temperature_w_per_m_k": {"100 K": 0.137, "150 K": 0.144, "200 K": 0.147, "250 K": 0.148, "300 K": 0.149, "400 K": 0.15, "500 K": 0.151, "600 K": 0.151}}, "dielectric_response": {"method": "Perturbation theory in r²SCAN+rVV10 by our DFT code, on one shifted k-point, with the ions' part from the harmonic modes at Γ. One soft mode can dominate that part in a cell.", "known_error": "These weren't checked against measurements, and defect levels in a quenched cell's gap can inflate them. In 99 chalcogenide cells the electronic constant was a median 6% above that of a method in VASP, and the static one 9%. In this cell, the program warned that the k-points may be too few for this response.", "electronic_dielectric_constant": 10.1, "static_dielectric_constant": 18.8, "mean_born_charges_e": {"Ga": 2.58, "Se": -1.26, "Te": 0.95}}, "run_times": ["r²SCAN+rVV10 relaxation, perturbation theory with a field and Allen–Feldman sums in our DFT code (96 atoms): 4,141 s on 16 vCPUs (AMD EPYC)."]}